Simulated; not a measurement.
{"formula": "Co2Si(P2O7)2", "space_group": "C2/c", "property": "band gap and magnetic moments under pressure", "method": {"name": "r²SCAN+U (U = 2.3 eV on Co), from cells of slightly less and more volume with the shape and atoms relaxed, at 0 K", "program": "dft", "known_error": "In our tests of r²SCAN on nine mostly stiff crystals without moments, the gap's dE/d ln V was on average 1.0 eV from the measured one and its dE/dP 7 meV per GPa, though a soft crystal's error per GPa can be many times that, and those tests say nothing of a magnet's slopes."}, "notes": ["The remaining notes are on the crystal's structure and ground state.", "In our tests on oxides, the gap in r²SCAN with a U missed measured ones by 0.5 eV on average, and was about as often too wide as too narrow.", "r²SCAN+U can choose the wrong magnetic order, or give one to a crystal that really has none."], "caution": "Some of these results are doubtful; see the notes after them.", "structure": {"cell": {"a": 16.95, "b": 4.956, "c": 12.269, "beta": 103.25}, "sites": [["Co", "8f", 0.2466, 0.1489, 0.1305], ["Si", "4e", 0, 0.8418, 0.25], ["P", "8f", 0.1249, 0.3658, 0.6339], ["P", "8f", 0.1359, 0.1682, 0.414], ["O", "8f", 0.0445, 0.3488, 0.6762], ["O", "8f", 0.0644, 0.0321, 0.33], ["O", "8f", 0.094, 0.2194, 0.516], ["O", "8f", 0.1426, 0.3449, 0.1179], ["O", "8f", 0.1538, 0.4311, 0.3663], ["O", "8f", 0.1924, 0.1962, 0.7039], ["O", "8f", 0.2048, 0.0269, 0.953]], "relaxed_in": "r²SCAN+U (U = 2.3 eV on Co)", "starting_structure": "a measured one from the Crystallography Open Database"}, "values": {"gap_slope_with_pressure_meV_per_GPa": 3.0, "gap_slope_with_log_volume_eV": -0.21, "least_direct_gap_slope_with_log_volume_eV": -0.2, "log_moment_slope_with_log_volume": 0.01, "hydrostatic_bulk_modulus_GPa": 70.8}, "ground_state": {"method": "r²SCAN+U", "program": "dft", "energy_above_hull_meV_per_atom": 0, "band_gap_eV": 3.75, "magnetic_order": "antiferromagnetic"}, "notes_on_the_results": {"notes": ["With 2% less and more volume (steps of 0.02 in ln V), and the shape and atoms relaxed, in the same magnetic order, the pressure changes by +1.43 and −1.40 GPa, which is a bulk modulus of 70.8 GPa. Each 1% of volume changes a by 0.25%, b by 0.45% and c by 0.25%, and the angles too.", "The r²SCAN+U gap changes by +4 meV when squeezed and by −4 meV when stretched, so dE/d ln V is −0.21 eV and dE/dP is 3.0 meV per GPa.", "The gap stays direct, so the least direct gap has nearly the same slope.", "The integral of the spin density's size, which is 0.29 μB per atom, changes by −0.01% when squeezed and by +0.01% when stretched, so d ln m/d ln V is 0.01.", "A slope of under 1 eV in the volume is within the method's error, so even its sign is unsure."]}, "run_times": {"this_property": ["r²SCAN+U relaxation in a fixed cell, 9 runs (42 atoms, 96 k-points, spin-polarised): from 2.5 min (4 steps) to 5.8 min (7 steps) on 16 vCPUs (AMD EPYC), summing to 37 min.", "r²SCAN+U single point with band energies, 3 runs (42 atoms, 96 k-points, spin-polarised): from 90 s to 2.0 min (both of those: bands at 40 k-points) on 16 vCPUs (AMD EPYC), summing to 5.2 min.", "Together these used 11 vCPU-hours."]}}